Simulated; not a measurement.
{"formula": "Pd6GaSn2", "space_group": "P-62m", "property": "Bader charges", "method": {"name": "r²SCAN, with Bader's analysis of the density", "program": "our DFT code", "known_error": "In our tests on over 100 crystals, our DFT code's and VASP's mean charges of an element differed by 0.01 e in the median, and by about 0.3 e at most, in perchlorates, where our DFT code's match a calculation with all the electrons."}, "notes": ["A Bader charge is not an oxidation state: in a salt it's usually smaller, and in an alloy it also counts how the atoms share the space.", "Our own script averages the atoms' charges, and gives any maximum of the density on a bond between two like atoms of a non-metal or metalloid to those atoms.", "Electrons between the atoms, as in an electride, count as an atom's unless the density has a maximum there.", "The values leave out spin–orbit coupling."], "structure": {"cell": {"a": 7.086, "c": 3.378}, "sites": [["Pd", "3f", 0.3823, 0, 0], ["Pd", "3g", 0.7394, 0, 0.5], ["Ga", "1a", 0, 0, 0], ["Sn", "2d", "1/3", "2/3", 0.5]], "relaxed_in": "r²SCAN", "starting_structure": "a calculated one from the Alexandria database"}, "values": {"mean_charges_e": {"Pd": -0.34, "Ga": 0.63, "Sn": 0.72}, "mean_basin_volumes_Å3": {"Pd": 17.2, "Ga": 11.0, "Sn": 16.2}}, "ground_state": {"method": "r²SCAN", "program": "our DFT code", "energy_above_hull_meV_per_atom": 1, "magnetic_order": "none"}, "run_times": {"this_property": ["Our DFT code, r²SCAN single point with Bader charges (9 atoms, 735 k-points): 36 s on 4 vCPUs (AMD EPYC)."]}}